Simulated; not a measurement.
{"formula": "MgZn4Ga4", "space_group": "I4/mmm", "property": "orbital make-up of the electronic states", "method": {"name": "r²SCAN, with Löwdin's projections of the states", "program": "our DFT code", "known_error": "In our tests on 61 crystals, our DFT code and VASP agreed within 0.05 eV on a centre and 1 point on a share nine times in ten, but another choice of orbitals often changes a share by 10 to 60% of itself, and typically moves a centre by 0.1 eV, or by 0.3 for an early metal's d and 0.7 for a metal's p."}, "notes": ["Our DFT code projects the states on free atoms' orbitals, made orthogonal by Löwdin's method, and our own script averages over energy, so counts and shares are approximate.", "A shell's centre is the mean energy of the middle 80% of its filled states, over all its element's atoms, and its marks are the means around their 10% and 90% points. Its count includes its share of the bonds, so a formally empty shell has one too.", "In our tests against measurement (in arXiv:1505.05245 and arXiv:2007.11150), r²SCAN put the d states of Zn and Cd 1.6 to 3.2 eV too high.", "Energies are from the Fermi level, and states are counted down to −17 eV. A shell may have gaps between its marks, so its centre is a mean and needn't be a level. Weight in a distant band can pull a mark far out, and the centre too.", "Densities of states are of both spins, and are converged to about 5%, except beside narrow peaks and in dips. Those at the Fermi level are averaged over about 0.1 eV, so beside a steep edge they take in its tail.", "The rest of the states lies in shells that aren't named, such as most elements' outer s, or in no orbital, as between the atoms. Most metals' empty p shells aren't projected on, so their neighbours' counts and shares take in part of that weight."], "values": {"filled_shells": {"Zn 3d": {"electrons_per_atom": 10.0, "centre_eV": -7.83, "lower_mark_eV": -8.3, "upper_mark_eV": -7.4}, "Ga 4s": {"electrons_per_atom": 1.4, "centre_eV": -6.04, "lower_mark_eV": -10.1, "upper_mark_eV": -1.3}, "Ga 4p": {"electrons_per_atom": 2.6, "centre_eV": -4.11, "lower_mark_eV": -8.7, "upper_mark_eV": -0.8}}, "states_at_the_fermi_level_per_eV_per_atom": 0.31, "mean_states_per_eV_per_atom_in_ranges_from_the_fermi_level": {"−1.5 to 0 eV": 0.3, "−0.3 to 0 eV": 0.34, "0 to 0.3 eV": 0.31, "0 to 1.5 eV": 0.31}, "shares_at_the_fermi_level_percent": {"Ga 4p": 45, "Ga 4s": 17, "Zn 3d": 1, "the rest": 37}, "states_at_the_fermi_level_per_eV_per_atom_of_its_element": {"Zn 3d": 0.009, "Ga 4s": 0.12, "Ga 4p": 0.31}}, "structure": {"cell": {"a": 8.599, "c": 3.964}, "sites": [["Mg", "2a", 0, 0, 0], ["Zn", "8i", 0.3435, 0, 0], ["Ga", "8h", 0.3274, 0.3274, 0]], "relaxed_in": "r²SCAN", "starting_structure": "a calculated one from the Alexandria database"}, "ground_state": {"method": "r²SCAN", "program": "our DFT code", "energy_above_hull_meV_per_atom": 98, "magnetic_order": "none"}, "notes_on_the_results": {"notes": ["Within 1.5 eV of the Fermi level the density of states, per eV and atom and averaged over about 0.1 eV, is highest (0.36) at +1.45 eV. Within 1.5 eV of the Fermi level it is lowest (0.28) at −0.80 eV."]}, "run_times": {"this_property": ["Our DFT code, r²SCAN single point with density of states (9 atoms, 10×10×10 k-mesh, 18×18×18 k-mesh for the density of states): 28 s on 16 vCPUs (AMD EPYC)."]}}